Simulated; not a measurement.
{"formula": "Li3ScTi2Se6", "space_group": "C2/m", "property": "magnetic ground state among collinear orders", "method": {"name": "r²SCAN", "program": "dft", "known_error": "On metals with no moment on V to Ni or in an f shell in our tests, it told rightly whether a magnet has a net moment or is an antiferromagnet in 4 of 7, gave moments to 7 of 18 that have no magnetic order, and made weak magnets' moments several times too large. Its competing phases and elements may have used any of our builds. Put on one zero, their energies agreed within 0.13 meV per atom in nine of ten, but about one magnetic run in fifty ended in another state."}, "notes": ["The moments are spins alone, and a site's is that within a sphere whose radius is about 0.4 of its atom's shortest bond.", "The polarisation is averaged over about 0.1 eV.", "r²SCAN can give a metal moments that are too large, or that the real one lacks, and can choose the wrong order."], "caution": "Some of these results are doubtful; see the notes after them.", "structure": {"cell": {"a": 6.512, "b": 11.313, "c": 6.764, "beta": 108.9}, "sites": [["Li", "2a", 0, 0, 0], ["Li", "4g", 0, 0.3359, 0], ["Sc", "2d", 0, 0.5, 0.5], ["Ti", "4h", 0, 0.1701, 0.5], ["Se", "4i", 0.2372, 0, 0.7359], ["Se", "8j", 0.2504, 0.1699, 0.2609]], "relaxed_in": "r²SCAN", "starting_structure": "a calculated one from the Alexandria database"}, "values": {"magnetic_order": "ferromagnetic", "kind_of_order_is_decided_in_this_method": false, "net_moment_μB_per_formula_unit": 2.0, "magnetisation_T": 0.099, "site_moments_μB": {"Sc": 0.05, "Ti": [0.89, 0.76]}, "spin_polarisation_at_fermi_level_percent": 100, "whole_band_gap_of_the_insulating_spin_eV": 1.2, "list_of_orders": [{"order": "spins opposed in none of the Ti–Ti pairs at 3.67 Å, none at 3.92 Å and all at 6.71 Å", "energy_meV_per_magnetic_atom": -0.3}, {"order": "parallel spins", "energy_meV_per_magnetic_atom": 0}, {"order": "spins opposed in none of the Ti–Ti pairs at 3.67 Å, all at 3.92 Å and none at 6.71 Å", "energy_meV_per_magnetic_atom": 6.0}, {"order": "spins opposed in 1/4 of the Ti–Ti pairs at 3.67 Å, half at 3.92 Å and 1/4 at 6.71 Å", "energy_meV_per_magnetic_atom": 10.7}, {"order": "spins opposed in all of the Ti–Ti pairs at 3.67 Å, all at 3.92 Å and all at 6.71 Å", "energy_meV_per_magnetic_atom": 27}]}, "ground_state": {"method": "r²SCAN", "program": "dft", "energy_above_hull_meV_per_atom": 24}, "notes_on_the_results": {"notes": ["By their coarse meshes of k-points, the list's energies can be several meV off.", "The magnetic order is undecided, since an order that lay near or below parallel spins in rougher runs has no final run on this structure. The values are for the lowest that has one.", "This is the lowest state found from 14 collinear starts. The list's distances and energies, per Ti, are from rougher runs with fewer k-points, on the structure to which parallel spins first relaxed. With the two compared states relaxed and with the full k-points, the best other state (spins opposed in 1/4 of the pairs at 3.67 Å, half at 3.92 Å and 1/4 at 6.71 Å) lies 4.4 meV per Ti higher. The list leaves out further states, from +12.4 up.", "Parallel spins gain 14.0 meV per Ti by a distortion that changes the crystal's symmetry, to which an opposed order led.", "A distortion to a lower symmetry strains the crystal by up to 0.3% and shifts atoms by up to 0.06 Å, which is averaged out in the structure that is given. Before that averaging, half of Ti has 6 Se at 2.59 to 2.69 Å and half has 6 Se at 2.61 to 2.68 Å.", "Another order, which lay 0.3 meV per Ti below parallel spins in the rougher runs, has no final run on this state's structure. So their lead may be smaller.", "It is a half-metal, with its gap in the minority spin.", "The ground state's bands, in r²SCAN, touch or overlap only slightly, and that functional can close a real gap."]}}